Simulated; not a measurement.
{"formula": "Al5C3N", "space_group": "P6_3mc", "property": "point defect", "of": {"defect": "O on N's site"}, "method": {"name": "DD-RSH-CAM supercell at one k-point, with the atoms held where r²SCAN left them after a search in PBEsol, and corrected for its size", "program": "VASP 6.6.1, with our DFT code for the band gap and the permittivities, and pydefect 0.10.1 for the correction", "known_error": "Seventeen donors' levels were 0.19 eV from measured ones on average, but the six deeper than 0.1 eV were 0.4 off and the worst 1.7."}, "notes": ["Charges from +1 to −1 were calculated, in a supercell of 126 atoms whose images lie 8.7 Å apart. There, at one mean-value k-point, away from Γ, VASP relaxed ten defect structures with PBEsol, and then, with r²SCAN, the best at each charge that the defect held. A relaxation stops, often at its first step in the second functional, once it is predicted to gain under 4 meV more in the first or 8 meV in the second, and that gain is counted. One that runs out of steps may have up to 50 meV left. The size correction (after Kumagai and Oba) uses a static permittivity of 13.8 to 14.4 by axis.", "Only the nearest neighbours are listed, so longer bonds may be left out.", "A shallow level's depth isn't the hybrid's own, since the model takes its mass and permittivity from the study in r²SCAN.", "The exact exchange is cut off at 7.0 Å, the radius of a sphere of the supercell's volume, but the nearest images lie only 8.7 Å apart. So electrons partly exchange with their own copies, which lowers the valence band, and can put a level in DD-RSH-CAM too high in the gap by some tenths of an eV.", "The remaining notes are on the crystal's structure and ground state.", "A real form can lie above another if it is made at high pressure or temperature. DFT can also misrank two forms, as r²SCAN puts rutile above anatase, and hcp Co above bcc.", "The gap in r²SCAN is typically 20 to 30% too narrow, by our tests."], "caution": "The crystal's structure or ground state is in some doubt; see the notes after the results.", "values": {"host_band_gap_eV": 1.89, "stable_charges": [1, 0], "transition_levels": [{"charges": "+1/0", "above_valence_band_eV": 1.86, "below_conduction_band_eV": 0.03, "kind": "shallow donor"}]}, "structure": {"cell": {"a": 3.289, "c": 21.682}, "sites": [["Al", "2a", 0, 0, 0], ["Al", "2a", 0, 0, 0.1883], ["Al", "2b", "1/3", "2/3", 0.0846], ["Al", "2b", "1/3", "2/3", 0.3028], ["Al", "2b", "1/3", "2/3", 0.8946], ["C", "2a", 0, 0, 0.0985], ["C", "2a", 0, 0, 0.3455], ["C", "2b", "1/3", "2/3", 0.9817], ["N", "2b", "1/3", "2/3", 0.218]], "relaxed_in": "r²SCAN", "starting_structure": "a measured one from the Crystallography Open Database"}, "ground_state": {"method": "r²SCAN", "program": "our DFT code", "energy_above_hull_meV_per_atom": 55, "magnetic_order": "none"}, "notes_on_the_results": {"notes": ["VASP then ran DD-RSH-CAM on three of the defect's structures and on the perfect cell, with the atoms held. Those are the states that were stable in r²SCAN or might become so, and the hybrid hasn't tested any other charge. The valence-band top is the perfect cell's highest level, moved by r²SCAN's step from its k-point to the true top, and the gap of 1.9 eV is DD-RSH-CAM's by our DFT code. DD-RSH-CAM's share of exact exchange falls from 100% at short range to 15% at long range, which is the inverse of the crystal's electronic permittivity, and is half way between at 0.4 Å.", "As the Fermi level rises through the gap, the defect's charge goes from +1 to 0. (+1/0) is shallow: no deeper state of its electron was found, and a hydrogen-like model with a calculated band mass of 0.36 free-electron masses binds it by roughly 0.025 eV. No negative state was found to be stable in the gap (though the crossing (+1/−1) lies only 0.09 eV inside the conduction band).", "Counting from the valence-band top, the study from r²SCAN's energies, in HSE06's gap of 1.6 eV, has (+1/0) shallow, about 0.025 eV from the conduction-band bottom by a hydrogen-like model.", "At a charge of +1, it has 4 Al at 1.83 to 2.18 Å, where N had 4 Al at 1.84 to 2.01 Å.", "The remaining notes are on the crystal's structure and ground state.", "Another structure of this formula, one from the Materials Project in space group P6_3/mmc, lies 9 meV per atom below the crystal."]}, "run_times": {"this_property": ["Our DFT code, r²SCAN DFPT permittivity and Born charges with their ground state (18 atoms, 128 k-points, further k-points of its own for the field's response): 14 s on 16 vCPUs (AMD EPYC).", "Our DFT code, RPA@r²SCAN dielectric matrix at one q-point with its ground state (18 atoms, 9 k-points, 848 empty bands, 150 eV screening cutoff): 49 s on 16 vCPUs (AMD EPYC).", "Our DFT code, DD-RSH-CAM single point (18 atoms, 128 k-points): 35 s on 16 vCPUs (AMD EPYC).", "Our DFT code, r²SCAN single point (18 atoms, 98 k-points): 10 s on 4 vCPUs (AMD EPYC).", "Our DFT code, HSE06 single point (18 atoms, 128 k-points): 36 s on 16 vCPUs (AMD EPYC).", "Our DFT code, r²SCAN single point with band energies (18 atoms, 162 k-points, bands at 4 k-points): 32 s on 4 vCPUs (Intel Xeon).", "Our DFT code, r²SCAN DFPT Γ-point phonons, permittivity and Born charges with their ground state (18 atoms, 128 k-points, further k-points of its own for the field's response): 39 s on 16 vCPUs (AMD EPYC).", "pydefect, finite-size charge corrections, 12 runs: 2 to 5 s each on 4 vCPUs (AMD EPYC), summing to 33 s.", "Its runs, timed or not, include those on the perfect crystal, and the semilocal search for the defect's structures."]}}